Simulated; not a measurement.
{"formula": "Hf2MnGa2", "space_group": "C2/m", "property": "altermagnetism and spin splitting", "method": {"name": "r²SCAN", "program": "dft", "known_error": "Its classing of a given order agreed with a second analysis for all 137 antiferromagnets in our tests, so it is as sure as the calculated order and structure."}, "notes": ["These values belong to the calculated collinear order, which may well not be the real one, and another order would have others.", "In the calculated order, spins are opposed in all of the Mn–Mn pairs at 3.21 Å and in none at 4.03 Å. The real crystal's pattern can be another.", "The values leave out spin–orbit coupling.", "The remaining notes are on the crystal's structure and ground state.", "r²SCAN can give a metal moments that are too large, or that the real one lacks, and can choose the wrong order."], "structure": {"cell": {"a": 10.256, "b": 4.033, "c": 9.572, "beta": 117.06}, "sites": [["Hf", "4i", 0.0072, 0, 0.18], ["Hf", "4i", 0.1863, 0, 0.6059], ["Mn", "4i", 0.2804, 0, 0.1423], ["Ga", "4i", 0.3653, 0, 0.9313], ["Ga", "4i", 0.4723, 0, 0.6138]], "relaxed_in": "r²SCAN", "starting_structure": "a calculated one from the Alexandria database"}, "values": {"is_altermagnet": false, "largest_spin_moment_within_a_sphere_μB": 3.34}, "ground_state": {"method": "r²SCAN", "program": "dft", "energy_above_hull_meV_per_atom": 26, "magnetic_order": "antiferromagnetic"}, "notes_on_the_results": {"notes": ["It isn't an altermagnet, since an inversion takes one spin's atoms to the other's, which makes the two spins' bands the same at every k-point. None of the orders that were searched is one."]}}